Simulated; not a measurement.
{"formula": "LiZnP", "space_group": "F-43m", "property": "electronic permittivity and Born charges", "method": {"name": "HSE06 perturbation theory, with the ions held, on the structure from r²SCAN", "program": "dft", "known_error": "In our tests of HSE06 on 19 crystals without moments, the electronic permittivity was typically 2% from the measured one, and at worst 35% too low."}, "notes": ["The indices and the reflectance, at normal incidence, hold well below the gap and above the vibrations, and the polarisability is by Clausius and Mossotti's relation.", "The structure's stability wasn't tested in HSE06.", "The remaining notes are on the crystal's structure and ground state.", "The gap in r²SCAN is typically 20 to 30% too narrow, by our tests."], "caution": "The crystal's structure or ground state is in some doubt; see the notes after the results.", "structure": {"cell": {"a": 5.705}, "sites": [["Li", "4a", 0, 0, 0], ["Zn", "4b", 0.5, 0.5, 0.5], ["P", "4c", 0.25, 0.25, 0.25]], "relaxed_in": "r²SCAN", "starting_structure": "a measured one from the Crystallography Open Database"}, "values": {"electronic_permittivity": 8.32, "refractive_index": 2.89, "principal_refractive_indices": [2.885, 2.885, 2.885], "birefringence": 0.0, "reflectance_below_the_gap": 0.235, "electronic_polarisability_Å3_per_formula_unit": 7.86, "electronic_permittivity_tensor": [[8.32, 0, 0], [0, 8.32, 0], [0, 0, 8.32]], "born_charges_e": [{"site": "Li", "mean": 0.98}, {"site": "Zn", "mean": 1.88}, {"site": "P", "mean": -2.87}]}, "ground_state": {"method": "r²SCAN", "program": "dft", "energy_above_hull_meV_per_atom": 0, "magnetic_order": "none"}, "notes_on_the_results": {"notes": ["The remaining notes are on the crystal's structure and ground state.", "Learned potentials relaxed some other structures of this formula and put them higher, and DFT didn't calculate them, so one may still be lower."]}, "run_times": {"this_property": ["HSE06 single point (3 atoms, 5×5×5 k-mesh): 4 s on 16 vCPUs (AMD EPYC).", "HSE06 DFPT permittivity and Born charges with their ground state (3 atoms, 5×5×5 k-mesh, 6×6×6 k-mesh for the field's response in a reduced basis, 10×10×10 k-mesh for the sum of the electric susceptibility, 3×3×3 k-mesh for the exact exchange in that response): 48 s on 16 vCPUs (AMD EPYC).", "Together these used 14 vCPU-minutes."]}}